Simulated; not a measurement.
{"series": "Core levels of the products of the adsorption of the compounds MCl3 on bare Ir(111)", "what_changes": "the central atom M", "about": "These values are gathered from the members' own records, and the series may have further members that aren't given here. A pair of members is compared in the methods that have both. The methods disagree on it if two put it in opposite orders, each by more than any stated margin, and it's otherwise too close to tell if one is within that margin. Signs are counted likewise. A percentage is null where the mean size is within the margin. Agreement between methods doesn't show that they're right.", "quantities": [{"quantity": "shift of the named atom's line from the free molecule's, in eV", "methods_and_checks": ["Plane-wave PAW DFT in VASP 6.6.1, as the difference of total energies with and without a core hole, corrected on a surface for the hole's periodic images. Each functional takes the same structure, which r²SCAN+rVV10 in our DFT code relaxed, mostly from a learned potential's proposal. Each element's binding energies are tied to one measured line, so the functionals' agreement on their size shows little, and it's their changes between members that test them. The runs have a frozen core, and on our test molecules r²SCAN's 2p shifts of Al, Si, P and S were on average 6 to 7% larger than all-electron PySCF's, by up to 0.6 eV, and some metals' were off by as large a share or more. A small shift whose initial- and final-state parts nearly cancel can be off by a larger one. A member with unlike atoms of an element gives the sort that its note names. Unless the quantity names an element, that atom can be of another element from one member to the next, as the one that binds comes first. Outside metals each face has its own zero, its vacuum level, so a change of binding energy between faces includes that of their potentials, and spectra wouldn't show it as it stands. Members can differ in their site and coverage, and their own records have the known errors."], "members": [{"member": "BCl3", "note": "1s of B in BCl2, bonded to 2 Cl, and to Ir of the surface; counted from free BCl3's B bonded to 3 Cl; its sort is unchecked against measurements", "r²SCAN": -3.94, "RPBE": -3.9, "PBEsol": -3.61}, {"member": "PCl3", "note": "2p3/2 of P in ClP, bonded to Cl, and to 3 Ir of the surface; counted from free PCl3's P bonded to 3 Cl; its sort is unchecked against measurements", "r²SCAN": -4.19, "RPBE": -4.2, "PBEsol": -3.92}, {"member": "InCl3", "note": "3d5/2 of In in Cl2In, bonded to 2 Cl, and to 3 Ir of the surface; counted from free InCl3's In bonded to 3 Cl; its sort is unchecked against measurements", "r²SCAN": -3.78, "RPBE": -3.76, "PBEsol": -3.58}], "agreement": {"margin": 0.1, "all methods": {"on_each_member's_sign": {"agree": 3, "disagree": 0}, "on_each_pair's_order": {"agree": 2, "disagree": 0, "too_close_to_tell": 1}}, "RPBE against r²SCAN": {"on_each_member's_sign": {"agree": 3, "disagree": 0}, "on_each_pair's_order": {"agree": 3, "disagree": 0}, "mean_difference": 0.0167, "mean_absolute_difference_as_percent_of_the_mean_size": 0.6, "mean_absolute_difference_in_changes_between_members_as_percent_of_their_mean_size": 12.2}, "PBEsol against r²SCAN": {"on_each_member's_sign": {"agree": 3, "disagree": 0}, "on_each_pair's_order": {"agree": 2, "disagree": 0, "too_close_to_tell": 1}, "mean_difference": 0.267, "mean_absolute_difference_as_percent_of_the_mean_size": 6.7, "mean_absolute_difference_in_changes_between_members_as_percent_of_their_mean_size": 31.7}}}, {"quantity": "Cl 2p3/2 binding energy from the Fermi level, in eV", "methods_and_checks": ["Plane-wave PAW DFT in VASP 6.6.1, as the difference of total energies with and without a core hole, corrected on a surface for the hole's periodic images. Each functional takes the same structure, which r²SCAN+rVV10 in our DFT code relaxed, mostly from a learned potential's proposal. Each element's binding energies are tied to one measured line, so the functionals' agreement on their size shows little, and it's their changes between members that test them. The runs have a frozen core, and on our test molecules r²SCAN's 2p shifts of Al, Si, P and S were on average 6 to 7% larger than all-electron PySCF's, by up to 0.6 eV, and some metals' were off by as large a share or more. A small shift whose initial- and final-state parts nearly cancel can be off by a larger one. A member with unlike atoms of an element gives the sort that its note names. Unless the quantity names an element, that atom can be of another element from one member to the next, as the one that binds comes first. Outside metals each face has its own zero, its vacuum level, so a change of binding energy between faces includes that of their potentials, and spectra wouldn't show it as it stands. Members can differ in their site and coverage, and their own records have the known errors."], "members": [{"member": "BCl3", "note": "2p3/2 of Cl, bonded to 3 Ir of the surface; its sort is unchecked against measurements", "r²SCAN": 198.74, "RPBE": 198.83, "PBEsol": 198.88}, {"member": "PCl3", "note": "2p3/2 of Cl, bonded to 3 Ir of the surface; its sort is unchecked against measurements", "r²SCAN": 198.62, "RPBE": 198.71, "PBEsol": 198.77}, {"member": "GaCl3", "note": "2p3/2 of Cl, bonded to 3 Ir of the surface; its sort is unchecked against measurements", "r²SCAN": 198.74, "RPBE": 198.84, "PBEsol": 198.89}, {"member": "InCl3", "note": "2p3/2 of Cl, bonded to 3 Ir of the surface; its sort is unchecked against measurements", "r²SCAN": 198.73, "RPBE": 198.82, "PBEsol": 198.87}], "agreement": {"margin": 0.1, "all methods": {"on_each_member's_sign": {"agree": 4, "disagree": 0}, "on_each_pair's_order": {"agree": 2, "disagree": 0, "too_close_to_tell": 4}}, "RPBE against r²SCAN": {"on_each_member's_sign": {"agree": 4, "disagree": 0}, "on_each_pair's_order": {"agree": 3, "disagree": 0, "too_close_to_tell": 3}, "mean_difference": 0.0925, "mean_absolute_difference_as_percent_of_the_mean_size": 0.0, "mean_absolute_difference_in_changes_between_members_as_percent_of_their_mean_size": null}, "PBEsol against r²SCAN": {"on_each_member's_sign": {"agree": 4, "disagree": 0}, "on_each_pair's_order": {"agree": 2, "disagree": 0, "too_close_to_tell": 4}, "mean_difference": 0.145, "mean_absolute_difference_as_percent_of_the_mean_size": 0.1, "mean_absolute_difference_in_changes_between_members_as_percent_of_their_mean_size": null}}}, {"quantity": "shift from the substrate's own line, of a surface atom that the species has changed, in eV", "methods_and_checks": ["Plane-wave PAW DFT in VASP 6.6.1, as the difference of total energies with and without a core hole, corrected on a surface for the hole's periodic images. Each functional takes the same structure, which r²SCAN+rVV10 in our DFT code relaxed, mostly from a learned potential's proposal. Each element's binding energies are tied to one measured line, so the functionals' agreement on their size shows little, and it's their changes between members that test them. The runs have a frozen core, and on our test molecules r²SCAN's 2p shifts of Al, Si, P and S were on average 6 to 7% larger than all-electron PySCF's, by up to 0.6 eV, and some metals' were off by as large a share or more. A small shift whose initial- and final-state parts nearly cancel can be off by a larger one. A member with unlike atoms of an element gives the sort that its note names. Unless the quantity names an element, that atom can be of another element from one member to the next, as the one that binds comes first. Outside metals each face has its own zero, its vacuum level, so a change of binding energy between faces includes that of their potentials, and spectra wouldn't show it as it stands. Members can differ in their site and coverage, and their own records have the known errors."], "members": [{"member": "BCl3", "note": "4f7/2 of surface Ir bonded to 9 Ir, and to B of the species; its sort is unchecked against measurements", "r²SCAN": -0.23, "RPBE": -0.24, "PBEsol": -0.26}, {"member": "PCl3", "note": "4f7/2 of surface Ir bonded to 9 Ir, and to P of the species; its sort is unchecked against measurements", "r²SCAN": -0.27, "RPBE": -0.27, "PBEsol": -0.28}, {"member": "GaCl3", "note": "4f7/2 of surface Ir bonded to 9 Ir, and to Cl of the species; its sort is unchecked against measurements", "r²SCAN": -0.34, "RPBE": -0.33, "PBEsol": -0.32}, {"member": "InCl3", "note": "4f7/2 of surface Ir bonded to 9 Ir, and to Cl of the species; its sort is unchecked against measurements", "r²SCAN": -0.33, "RPBE": -0.33, "PBEsol": -0.31}], "agreement": {"margin": 0.1, "all methods": {"on_each_member's_sign": {"agree": 4, "disagree": 0}, "on_each_pair's_order": {"agree": 0, "disagree": 0, "too_close_to_tell": 6}}, "RPBE against r²SCAN": {"on_each_member's_sign": {"agree": 4, "disagree": 0}, "on_each_pair's_order": {"agree": 0, "disagree": 0, "too_close_to_tell": 6}, "mean_difference": 0.0, "mean_absolute_difference_as_percent_of_the_mean_size": 1.7, "mean_absolute_difference_in_changes_between_members_as_percent_of_their_mean_size": null}, "PBEsol against r²SCAN": {"on_each_member's_sign": {"agree": 4, "disagree": 0}, "on_each_pair's_order": {"agree": 0, "disagree": 0, "too_close_to_tell": 6}, "mean_difference": 0.0, "mean_absolute_difference_as_percent_of_the_mean_size": 6.8, "mean_absolute_difference_in_changes_between_members_as_percent_of_their_mean_size": null}}}]}